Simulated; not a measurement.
{"formula": "CsLiOsH6", "space_group": "Cm", "property": "Bader charges", "method": {"name": "r²SCAN, with Bader's analysis of the density", "program": "our DFT code", "known_error": "In our tests on over 100 crystals, our DFT code's and VASP's mean charges of an element differed by 0.01 e in the median, and by about 0.3 e at most, in perchlorates, where our DFT code's match a calculation with all the electrons."}, "notes": ["Sites are numbered by element in the order of the structure's list, and are given only where an element's atoms differ by 0.05 e or more.", "A Bader charge is not an oxidation state: in a salt it's usually smaller, and in an alloy it also counts how the atoms share the space.", "Our own script averages the atoms' charges, and gives any maximum of the density on a bond between two like atoms of a non-metal or metalloid to those atoms.", "The values leave out spin–orbit coupling.", "The remaining notes are on the crystal's structure and ground state.", "The gap in r²SCAN is typically 20 to 30% too narrow, by our tests."], "structure": {"cell": {"a": 9.789, "b": 3.571, "c": 6.609, "beta": 99.97}, "sites": [["Cs", "2a", 0, 0, 0], ["Li", "2a", 0.3293, 0, 0.4765], ["Os", "2a", 0.6358, 0, 0.5364], ["H", "2a", 0.1327, 0, 0.5718], ["H", "2a", 0.495, 0, 0.3489], ["H", "2a", 0.5007, 0, 0.6567], ["H", "2a", 0.6883, 0, 0.7882], ["H", "2a", 0.7009, 0, 0.3145], ["H", "2a", 0.8072, 0, 0.5957]], "relaxed_in": "r²SCAN", "starting_structure": "a calculated one from the Alexandria database"}, "values": {"mean_charges_e": {"Cs": 0.82, "Li": 0.88, "Os": 0.51, "H": -0.37}, "charges_of_unlike_sites_e": {"H1": -0.33, "H2": -0.43, "H3": -0.38, "H4": -0.31, "H5": -0.41, "H6": -0.36}, "mean_basin_volumes_Å3": {"Cs": 35.6, "Li": 3.6, "Os": 19.2, "H": 8.9}}, "ground_state": {"method": "r²SCAN", "program": "our DFT code", "energy_above_hull_meV_per_atom": 43, "magnetic_order": "none"}, "run_times": {"this_property": ["Our DFT code, r²SCAN single point with Bader charges (9 atoms, 384 k-points): 20 s on 4 vCPUs (Intel Xeon)."]}}